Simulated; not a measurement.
{"reaction": "GaF3 → GaF2 + F", "what": "Loss of F from gallium trifluoride as a radical, in the gas", "about": "Each species is calculated as one uncharged molecule in vacuum, in its lowest form found, whatever its form in a real solid, liquid or vapour. Molecules are chosen to fill series, and some have never been made.", "series": ["Loss of F from MF3 as a radical, in the gas", "Loss of X from GaF2X as a radical, in the gas", "Loss of X from GaX3 as a radical, in the gas", "Loss of F from GaF2Z as a radical, in the gas", "Loss of F from GaFZ2 as a radical, in the gas", "Loss of F from GaFₙMe₃₋ₙ as a radical, in the gas", "Loss of F from GaFₙ(OH)₃₋ₙ as a radical, in the gas", "Loss of F from GaFₙCl₃₋ₙ as a radical, in the gas", "Loss of F from GaFₙH₃₋ₙ as a radical, in the gas", "Loss of F from GaFₙ as a radical, in the gas"], "method": {"program": "The DFT code, in Gaussian basis sets, with all electrons and scalar relativity (X2C).", "structures": "Shapes, conformers and spins were searched with the learned potential OrbMol-v2. The lowest few of each spin were then relaxed in PBE0-D3(BJ), which also gave the harmonic vibrations. That used x2c-TZVPPall on C and H, and the energies' basis on other atoms.", "energies": "Single points on those structures, each with a search for lower electronic states, in x2c-TZVPPall (quadruple zeta from K on) with added diffuse functions, and with no counterpoise correction. Open shells are unrestricted, and so is a singlet where that lowers it. Each species has the spin that is lowest in ωB97M-V, which is the main method. ωB97M(2) is a double hybrid.", "CCSD(T)": "On restricted Hartree–Fock orbitals, in x2c-TZVPPall, plus MP2's change on going to x2c-QZVPPall with added diffuse functions. Hf to Hg instead have cc-pwCVTZ-PP and cc-pwCVQZ-PP, with core potentials. The valence is correlated, with any shells just under it, and the rest is frozen. It isn't extrapolated to a complete basis.", "thermal_terms": "An ideal gas at 1 bar, of rigid rotors with PBE0-D3(BJ)'s unscaled harmonic vibrations. The entropy of modes under about 100 cm⁻¹ is damped by Grimme's formula. Only one conformer counts, so entropies and free energies of floppy molecules are rough. All the methods share these terms, and the spin–orbit shift.", "charges_and_bond_orders": "Intrinsic charges and spin populations come from the DFT code's own form of intrinsic atomic orbitals, and bond orders are Wiberg–Mayer indices in similar orbitals.", "spin_orbit_coupling": "Only degenerate radicals' first-order lowering is counted, from their PBE0 orbitals, or for a free atom from the DFT code's built-in PBE atom."}, "check_against_measurements": "This reaction counts as unchecked, as the check had too few cases like it. On 36 measured main-group bond enthalpies (nearly all to H, halogens or alkyls, and none of them to Ga or In), ωB97M-V is off by a mean of 10 kJ/mol (3.1%), and passes the marks that were set beforehand.", "check_of_the_search": "Of 139 random reactions that were searched again, with 2.5 times the effort and other random starts, 0 of 263 species and 2 of 32 saddles came out over 4 kJ/mol lower. The largest fall in a barrier was 41 kJ/mol (13%). The reaction enthalpies moved by a mean of 0.1 kJ/mol (0.04%). That leaves out 1 whose repeat hadn't ended.", "products_less_reactants": {"enthalpy_at_298_K_kJ_per_mol": {"ωB97M-V": 494.5, "PBE0-D3(BJ)": 483.6, "r²SCAN-D4": 491.0, "ωB97M(2)": 497.8, "CCSD(T)": 506.8}, "agreement": "The 5 values agree on its sign. They span 23 kJ/mol, or 5% of ωB97M-V's.", "its_parts_kJ_per_mol": {"ωB97M-V electronic energy": 500.3, "spin–orbit shift": -1.7, "PBE0-D3(BJ) zero-point energy": -7.6, "heating to 298 K": 3.4}, "PBE0-D3(BJ)_entropy_at_298_K_J_per_mol_K": 145, "ωB97M-V_Gibbs_energy_at_1_bar_kJ_per_mol": {"298 K": 451, "500 K": 422, "700 K": 392}, "D3(BJ)_dispersion's_part_of_PBE0's_value_kJ_per_mol": 1.1}, "the_broken_bond_in_PBE0-D3(BJ)": {"ligand": "F", "distances_Å": {"Ga–F": 1.715}, "bond_order": 0.74, "relaxed_force_constant_N_per_m": 473, "ligand's_intrinsic_charge_e": -0.54, "ligand's_Bader_charge_e": -0.69, "electronic_energy_to_part_the_unrelaxed_fragments_kJ_per_mol": 492, "their_relaxation_afterwards_kJ_per_mol": {"the rest": -3, "the ligand": 0}}, "ceilings_on_the_rate": {"method": "A rough ceiling, as no path was searched: the equilibrium constant, times the rate at which the two products would rejoin if every collision of hard spheres 5 Å across did so, and at most kT/h. A barrier to rejoining, a change of spin or the need to line up makes the real rate lower, perhaps by powers of ten. It's the forward rate alone, in the high-pressure limit, so a small molecule at a reactor's pressure can be far slower, and a surface far faster. The rates aren't checked against measurements, and an error of 10 kJ/mol changes one 8-fold at 300 °C. The methods share their entropies, whose error can be tenfold too, and isn't in the spread.", "200 °C": {"log10_of_the_rate_per_s": {"ωB97M-V": -37.0, "PBE0-D3(BJ)": -35.8, "r²SCAN-D4": -36.6, "ωB97M(2)": -37.4, "CCSD(T)": -38.4}, "spread_across_methods_in_powers_of_ten": 2.6, "in_ωB97M-V": {"set_by": "the products' parting", "ΔH_kJ_per_mol": 495, "log10_of_the_prefactor_of_exp(−ΔH/RT)_per_s": 17.7}}, "300 °C": {"log10_of_the_rate_per_s": {"ωB97M-V": -27.5, "PBE0-D3(BJ)": -26.5, "r²SCAN-D4": -27.2, "ωB97M(2)": -27.8, "CCSD(T)": -28.6}, "spread_across_methods_in_powers_of_ten": 2.1, "in_ωB97M-V": {"set_by": "the products' parting", "ΔH_kJ_per_mol": 495, "log10_of_the_prefactor_of_exp(−ΔH/RT)_per_s": 17.6}}, "400 °C": {"log10_of_the_rate_per_s": {"ωB97M-V": -20.8, "PBE0-D3(BJ)": -20.0, "r²SCAN-D4": -20.6, "ωB97M(2)": -21.1, "CCSD(T)": -21.8}, "spread_across_methods_in_powers_of_ten": 1.8, "in_ωB97M-V": {"set_by": "the products' parting", "ΔH_kJ_per_mol": 495, "log10_of_the_prefactor_of_exp(−ΔH/RT)_per_s": 17.6}}}, "species": [{"species": "GaF3", "name": "gallium trifluoride", "formula": "F3Ga", "spin": "singlet", "starts_relaxed": {"by the learned potential": 16, "by DFT, until clearly higher": 3}, "in_PBE0-D3(BJ)": {"bonds_to_the_centre": [{"ligand": "F", "count": 3, "distances_Å": {"Ga–F": 1.715}, "bond_order": 0.74, "relaxed_force_constant_N_per_m": 473, "ligand's_intrinsic_charge_e": -0.54}], "angles_degrees": {"F–Ga–F": [120]}, "centre's_charge_e": {"intrinsic": 1.61, "Bader": 2.08}, "dipole_moment_D": 0.01, "highest_filled_level_eV": -11.87, "orbital_gap_eV": 9.35, "zero_point_energy_kJ_per_mol": 16.5, "entropy_at_298_K_J_per_mol_K": 292, "strongest_harmonic_infrared_bands_[cm⁻¹,km/mol]": [[185, 59], [200, 58], [757, 224]], "atoms_Å": "Ga 0.000 0.000 0.000; F 0.340 1.024 -1.333; F 1.216 -0.320 1.166; F -1.557 -0.701 0.165"}}, {"species": "GaF2", "name": "gallium difluoride", "formula": "F2Ga", "spin": "doublet", "⟨S²⟩_in_ωB97M-V": 0.753, "starts_relaxed": {"by the learned potential": 8, "by DFT, until clearly higher": 3}, "in_PBE0-D3(BJ)": {"bonds_to_the_centre": [{"ligand": "F", "count": 2, "distances_Å": {"Ga–F": 1.749}, "bond_order": 0.77, "relaxed_force_constant_N_per_m": 382, "ligand's_intrinsic_charge_e": -0.54}], "angles_degrees": {"F–Ga–F": [117]}, "centre's_charge_e": {"intrinsic": 1.08, "Bader": 1.41}, "centre's_intrinsic_spin_population": 0.78, "dipole_moment_D": 2.44, "highest_filled_level_eV": -7.85, "orbital_gap_eV": 3.43, "zero_point_energy_kJ_per_mol": 8.9, "entropy_at_298_K_J_per_mol_K": 279, "strongest_harmonic_infrared_bands_[cm⁻¹,km/mol]": [[177, 22], [640, 46], [678, 124]], "atoms_Å": "Ga 0.000 0.000 0.000; F 1.318 -1.148 -0.064; F -0.384 0.686 1.563"}}, {"species": "F", "name": "fluorine atom", "formula": "F", "smiles": "[F]", "spin": "doublet", "⟨S²⟩_in_ωB97M-V": 0.752}], "run_times": ["search over shapes, conformers and spins, with the learned potential OrbMol-v2, 2 runs (3 to 4 atoms): 14 to 24 s each on 4 vCPUs (AMD EPYC).", "PBE0-D3(BJ) relaxations and vibrations, in the DFT code, 3 runs (1 to 4 atoms): 4 to 56 s each on 4 vCPUs (AMD EPYC).", "single points in four functionals, with PBE0's charges and bond orders, in the DFT code, 3 runs (1 to 4 atoms): 3 to 18 s each on 4 vCPUs (AMD EPYC).", "CCSD(T) in a triple-zeta basis, and MP2 in a quadruple-zeta one, in the DFT code (4 atoms): 7 s on 8 vCPUs (AMD EPYC).", "CCSD(T) in a triple-zeta basis, and MP2 in a quadruple-zeta one, in the DFT code, 2 runs (1 to 3 atoms): 4 to 12 s each on 4 vCPUs (AMD EPYC).", "PBE0-D3(BJ) single points of the two unrelaxed fragments, in the DFT code (3 atoms): 5 s on 4 vCPUs (AMD EPYC)."]}